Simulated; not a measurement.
{"formula": "MgPd2In2", "space_group": "P-3m1", "property": "Bader charges", "method": {"name": "r²SCAN, with Bader's analysis of the density", "program": "our DFT code", "known_error": "In our tests on over 100 crystals, our DFT code's and VASP's mean charges of an element differed by 0.01 e in the median, and by about 0.3 e at most, in perchlorates, where our DFT code's match a calculation with all the electrons."}, "notes": ["A Bader charge is not an oxidation state: in a salt it's usually smaller, and in an alloy it also counts how the atoms share the space.", "Our own script averages the atoms' charges, and gives any maximum of the density on a bond between two like atoms of a non-metal or metalloid to those atoms.", "Electrons between the atoms, as in an electride, count as an atom's unless the density has a maximum there."], "values": {"mean_charges_e": {"Mg": 1.58, "Pd": -1.15, "In": 0.36}, "mean_basin_volumes_Å3": {"Mg": 6.3, "Pd": 23.6, "In": 21.5}}, "structure": {"cell": {"a": 4.505, "c": 5.493}, "sites": [["Mg", "1a", 0, 0, 0], ["Pd", "2d", "1/3", "2/3", 0.1504], ["In", "2d", "1/3", "2/3", 0.6508]], "relaxed_in": "r²SCAN", "starting_structure": "a calculated one from the Alexandria database"}, "ground_state": {"method": "r²SCAN", "program": "our DFT code", "energy_above_hull_meV_per_atom": 0, "magnetic_order": "none"}, "run_times": {"this_property": ["Our DFT code, r²SCAN single point with Bader charges (5 atoms, 972 k-points): 13 s on 4 vCPUs (AMD EPYC)."]}}